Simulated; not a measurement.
{"formula": "PbEuF7", "space_group": "P2_1", "property": "effective masses", "method": {"name": "r²SCAN without spin–orbit coupling or phonons, as the bare bands' conductivity masses, averaged over each edge's carriers at 300 K", "program": "The DFT code and BoltzTraP2 26.3.1"}, "notes": ["A carrier's mass is the harmonic mean over directions.", "The distance to the next band is the least at one k-point, among the states within 0.1 eV of the edge.", "A density-of-states mass is that of one band with both spins which would hold as many carriers.", "Spin–orbit coupling on its heavy atoms can change the masses markedly.", "The moments are held in their order, which a real crystal may have lost at 300 K. Another order, even of nearly the same energy, can halve or double a heavy mass.", "Values are capped at 50 mₑ. A heavier mass is only rough, and the interpolation's noise can make it far too light.", "The remaining notes are on the crystal's structure and ground state.", "r²SCAN puts Eu's filled 4f levels too high, which narrows the gap of a compound of divalent Eu or closes it, and its volume can be 5% too small. It also binds trivalent Eu too weakly, by about 0.6 eV for each Eu atom beyond its usual error, in our test against measurement.", "Beside the open 4f shell of trivalent Ce, Eu or Yb, the gap in r²SCAN usually opens at the 4f levels, and was 4 to 8 times too narrow in our tests on five oxides.", "With spin–orbit coupling a gap in r²SCAN is usually too narrow, so it needn't be nearer the real one than the gap without.", "r²SCAN can choose the wrong magnetic order, or give one to a crystal that really has none."], "caution": "Some of these results are doubtful; see the notes after them.", "values": {"electron_mass_mₑ": "over 50", "electron_masses_by_direction_mₑ": {"along b": 22, "along [101]": "over 50", "at 18° from [10−1]": "over 50"}, "electron_density_of_states_mass_mₑ": 14, "effective_density_of_conduction_states_at_300_K_per_cm3": 1.4e+21, "conduction_bottom_at": "Γ", "distance_to_the_next_conduction_band_of_its_spin_eV": 0.0, "distance_to_the_conduction_bottom_of_the_other_spin_eV": 1.97, "hole_mass_mₑ": "over 50", "hole_masses_by_direction_mₑ": {"along b": 28, "at 12° from [101]": "over 50", "at 6° from [10−1]": "over 50"}, "hole_density_of_states_mass_mₑ": 16, "effective_density_of_valence_states_at_300_K_per_cm3": 1.7e+21, "valence_top_at": "Γ", "distance_to_the_next_valence_band_of_its_spin_eV": 0.0, "distance_to_the_valence_top_of_the_other_spin_eV": 1.11}, "structure": {"cell": {"a": 6.15, "b": 5.801, "c": 8.375, "beta": 102.25}, "sites": [["Pb", "2a", 0.1892, 0, 0.2717], ["Eu", "2a", 0.344, 0.9918, 0.8113], ["F", "2a", 0.0297, 0.2239, 0.7353], ["F", "2a", 0.0888, 0.7032, 0.7337], ["F", "2a", 0.1241, 0.9857, 0.0197], ["F", "2a", 0.2426, 0.9883, 0.5226], ["F", "2a", 0.3705, 0.3058, 0.2876], ["F", "2a", 0.4693, 0.7954, 0.2893], ["F", "2a", 0.4797, 0.6965, 0.9768]], "relaxed_in": "r²SCAN", "starting_structure": "a guess, made by putting other elements into another crystal's structure, and relaxing or resizing it with learned potentials"}, "ground_state": {"method": "r²SCAN", "program": "dft", "energy_above_hull_meV_per_atom": 6, "magnetic_order": "ferromagnetic", "kind_of_order_is_decided_in_this_method": false}, "notes_on_the_results": {"notes": ["Electrons, whose edge lies at Γ: 22.3 mₑ along b, 220 along [101] and 530 at 18° from [10−1], with a harmonic mean of 58. Their density-of-states mass, that of one band with both spins which would hold as many carriers as all their valleys do, is 14.4 mₑ. At the edge's own wavevector, the next band of its spin lies 0.15 eV higher. Among the states within 0.1 eV of the edge, that vertical distance falls to zero. The other spin's edge lies about 1.97 eV higher.", "Holes, whose edge lies at Γ: 28.5 mₑ along b, 300 at 12° from [101] and 470 at 6° from [10−1], with a harmonic mean of 74. Their density-of-states mass, that of one band with both spins which would hold as many carriers as all their valleys do, is 16.4 mₑ. At the edge's own wavevector, the next band of its spin lies 0.06 eV lower. Among the states within 0.1 eV of the edge, that vertical distance falls to zero. The other spin's edge lies about 1.11 eV lower.", "The gap of these bands, 0.87 eV, is well under HSE06's, 5.02, so their edges may be other states than the real ones, or have other shapes.", "A check of the slopes at some points suggests that the interpolation makes the electrons about 7% too light.", "The remaining notes are on the crystal's structure and ground state.", "The crystal lies 6 meV per atom above another structure of this formula, one built by analogy with a form of EuSnF₇, in space group P2_1/c.", "Its Eu has a moment of about 6 μB, which marks it as trivalent, or nearly so. The real trivalent ion has no moment in its ground state, since its orbital moment, which is left out here, cancels its spin. r²SCAN also puts its one empty majority-spin 4f level at or just above the Fermi level, which closes any real gap or makes it far too narrow.", "The magnetic order is undecided, since the lowest states are too close to rank with confidence."], "on_the_method": {"known_error": "We have no test on magnets or on bands as narrow as its electrons' and holes', whose masses depend strongly on the functional, and whose real carriers often hop as small polarons."}}, "run_times": {"this_property": ["r²SCAN single point with band energies, 4 runs (18 atoms, 144 k-points, spin-polarised): from 56 s (bands at 320 k-points) to 82 s (bands at 65 k-points) on 16 vCPUs, summing to 4.2 min.", "BoltzTraP2, band interpolation and Boltzmann transport (18 atoms, 8 bands, 108 irreducible k-points): 7 s on 4 vCPUs (Intel Xeon).", "Together these used 68 vCPU-minutes."]}}